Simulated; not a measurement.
{"material": "amorphous SiO₂/largely crystalline HfO₂ with an oxide layer of 75% In and 25% Ta", "family": "dipole layers between amorphous silica and largely crystalline hafnia", "design": {"dopant": "Ta", "codopant": "In", "share": 75}, "added_cations_1e14_per_cm2": {"In": 5.44, "Ta": 1.81}, "method": "Learned potentials made this structure. NEP89 quenched the two films, and PET-MAD relaxed them, and then, with every mass set to 25 u, melted the middle of the stack at 5000 K, held it at 3200 K for 4.5 ps, cooled it to 1400 K in 9 ps and then to 100 K, and relaxed it. r²SCAN at 500 eV (PAW, Γ point, dipole correction) then relaxed it for up to 12 steps, towards 0.12 eV/Å. Atoms tagged 0 stayed where the potentials put them, and those tagged 2 moved as one body. The undoped stacks' and crystalline oxides' values were calculated beforehand in the DFT code, with the same PAW files. A threshold shift is the vacuum step of a blank, which is the same stack with a layer of HfO₂, less this stack's.", "check_against_measurements": "This method missed its check: for six elements, differences between mean shifts were 0.32 V off, where 0.25 was allowed and predicting no change gives 0.44. That supports a large change's direction, and not its size. The other quantities are unchecked. No measured shift was compared for In.", "limits": "There is no silicon channel, gate metal or fixed charge, and the layer was put at the interface by hand. The potentials have no explicit long-range electrostatics. PET-MAD's energies favour large dipoles more than r²SCAN's do, so it probably exaggerates differences between layers. The slab's free faces can set its gap. The melt's height is fixed by an assumed volume for each oxide, which the added thickness mostly repeats.", "note": "This is one small glass. Its step scatters from glass to glass by 0.6 to 1.2 V, depending on the layer, so only the mean of many is a prediction. A state's shares are as the DFT code divides it among the atoms, and another division would give other shares.", "zero_of_the_shifts": "The blank only adds HfO₂ to HfO₂, which should shift nothing, yet its vacuum step lies 0.26 ± 0.05 V from that of the stack with no layer, for an unknown cause. So the zero of these shifts is unsure by about that much, and those from the blank were mostly more negative than the measured ones. This layer's mean shift is negative from the blank and positive from the stack with no layer, so the calculation doesn't show which way it moves a threshold.", "threshold_shift_of_all_cells_V": {"mean": -0.159, "standard_error": 0.066, "cells": 127, "mean_from_the_stack_with_no_layer": 0.106}, "r2SCAN": {"vacuum_step_hafnia_less_silica_eV": -1.034, "slab_gap_eV": 2.417, "highest_filled_state_shares": {"O": 0.94, "Si": 0.0, "Hf": 0.06, "Ta": 0.0, "In": 0.0}, "lowest_empty_state_shares": {"O": 0.54, "Si": 0.01, "Hf": 0.05, "Ta": 0.02, "In": 0.38}, "threshold_shift_V": -0.611, "largest_force_left_eV_per_angstrom": 0.422, "dopants": {"In": {"effective_coordination_number": 4.73, "oxygen_bond_angstrom": 2.139, "share_of_its_oxygens_on_Si": 0.22, "share_of_its_oxygens_on_Hf": 0.61}, "Ta": {"effective_coordination_number": 4.9, "oxygen_bond_angstrom": 1.945, "share_of_its_oxygens_on_Si": 0.22, "share_of_its_oxygens_on_Hf": 0.44}}, "Si_O_Si_bridges": 44, "oxygens_on_one_Si": 8, "O_O_bonds": 0}, "structure_from_the_learned_potentials": {"cell_angstrom": [10.5, 10.5, 29.0], "elements": "O Si Si O O Si Si O O Si O O Si O O O O O Si O O O O O O O O O Si O O Si O O O Si Si O O O Si O O O Si O O Si O O Si Si Si O Si O O O O Si O O Si Si Si O Si Si O O O O O O Hf O Hf Hf O O O O Hf Hf O Hf O O O O O O Hf Hf O O Hf Hf O O Hf O O Hf Hf O O O O Hf Hf O O Hf O O Hf O O O O O Hf O O Hf O Hf O Hf O O O O Hf O O O Hf O O O O Hf O Ta In O O Ta O O O O O In O O O In In O In In O O", "tags": "0111010000010110100011110101010100000000111101111010001110010101110110011122112221212211122212112211221222211112112111221212121112222212112211211111111111111111111111", "positions_angstrom": [[0.079, 10.281, 7.551], [7.389, 7.873, 14.922], [7.064, 5.659, 10.82], [0.982, 3.57, 9.703], [1.404, 2.57, 7.347], [6.621, 3.167, 9.011], [5.028, 10.358, 6.915], [2.867, 2.865, 5.237], [10.083, 4.404, 7.57], [9.795, 4.608, 5.959], [2.537, 8.238, 8.319], [7.727, 2.392, 9.855], [1.362, 2.436, 5.725], [9.017, 8.664, 11.614], [4.398, 0.384, 10.794], [9.0, 10.304, 5.392], [7.774, 6.967, 10.191], [5.268, 10.115, 8.494], [1.043, 3.939, 8.147], [8.203, 4.44, 5.608], [8.63, 9.182, 9.066], [5.673, 6.188, 11.479], [0.53, 2.217, 11.941], [0.676, 8.818, 10.067], [4.459, 1.349, 6.611], [0.423, 10.236, 12.163], [0.972, 0.906, 5.335], [4.444, 8.208, 10.197], [0.024, 10.211, 5.913], [1.386, 4.716, 11.995], [4.045, 9.175, 6.382], [4.5, 2.026, 10.887], [6.815, 3.069, 7.391], [0.403, 8.743, 5.392], [2.076, 5.134, 7.752], [9.358, 0.05, 8.603], [3.682, 5.298, 7.974], [0.218, 3.483, 5.198], [10.279, 6.094, 5.509], [7.656, 1.917, 5.272], [4.342, 6.676, 10.709], [0.738, 7.407, 12.328], [7.874, 4.852, 12.026], [2.994, 2.642, 11.131], [0.621, 7.326, 6.132], [3.984, 5.585, 9.546], [5.382, 2.47, 12.157], [5.158, 9.665, 10.043], [6.624, 9.404, 10.705], [2.228, 7.192, 5.921], [0.118, 8.726, 11.593], [4.264, 2.882, 6.083], [7.805, 0.562, 6.137], [8.265, 0.832, 7.682], [10.031, 0.966, 11.458], [5.144, 2.591, 9.496], [6.73, 4.722, 9.548], [6.435, 10.212, 6.133], [4.238, 3.925, 7.34], [1.614, 6.265, 11.536], [4.31, 6.599, 7.22], [1.263, 6.401, 9.954], [3.308, 7.849, 6.93], [1.53, 3.295, 11.183], [1.154, 7.718, 8.981], [10.01, 0.843, 9.856], [7.058, 3.302, 5.82], [7.964, 8.558, 10.395], [3.16, 6.614, 11.814], [5.545, 3.432, 5.203], [0.199, 7.421, 7.717], [8.33, 3.16, 16.342], [1.44, 7.375, 19.395], [1.511, 0.013, 19.255], [4.147, 3.757, 22.276], [0.266, 3.76, 23.75], [4.96, 5.842, 15.781], [9.395, 9.506, 16.015], [5.563, 5.512, 21.793], [3.033, 5.507, 21.988], [2.707, 0.256, 23.798], [2.489, 9.941, 13.829], [6.811, 2.006, 23.376], [0.622, 5.473, 19.619], [8.284, 5.507, 21.988], [6.812, 9.005, 23.376], [5.824, 7.613, 15.243], [3.273, 8.897, 17.467], [7.412, 5.221, 18.584], [7.956, 7.255, 23.8], [5.516, 3.76, 23.748], [5.56, 2.01, 21.791], [0.729, 2.041, 19.655], [1.562, 9.004, 23.378], [4.618, 3.769, 19.935], [2.143, 2.138, 18.095], [1.562, 5.506, 23.378], [4.149, 7.257, 22.277], [6.84, 7.682, 19.159], [8.306, 7.631, 16.316], [1.562, 2.006, 23.376], [0.266, 0.26, 23.75], [7.416, 2.455, 18.997], [9.399, 3.757, 22.276], [9.398, 7.258, 22.276], [0.265, 7.261, 23.752], [0.311, 2.011, 21.792], [2.125, 2.771, 14.649], [9.687, 0.295, 20.218], [8.406, 7.093, 18.358], [2.672, 8.88, 15.434], [3.034, 9.006, 21.988], [9.568, 7.209, 20.103], [8.737, 3.78, 18.25], [7.957, 0.256, 23.799], [9.894, 1.992, 18.222], [3.37, 3.741, 18.32], [4.63, 2.001, 17.888], [2.707, 7.254, 23.801], [3.033, 2.009, 21.987], [9.82, 0.805, 14.964], [8.284, 9.007, 21.988], [3.232, 0.36, 18.197], [2.708, 3.756, 23.802], [8.026, 0.42, 16.75], [9.398, 0.258, 22.275], [4.083, 0.489, 20.034], [5.623, 1.803, 19.703], [6.678, 0.121, 19.581], [4.147, 0.258, 22.275], [5.515, 0.261, 23.749], [0.313, 5.511, 21.794], [8.284, 2.008, 21.986], [5.515, 7.26, 23.752], [0.292, 8.986, 19.73], [0.312, 9.01, 21.792], [10.07, 5.028, 14.8], [3.863, 4.047, 16.094], [6.812, 5.506, 23.378], [5.562, 9.01, 21.793], [8.23, 3.04, 13.756], [9.778, 3.789, 20.094], [7.958, 3.756, 23.801], [8.318, 0.572, 18.746], [0.767, 8.873, 15.811], [7.97, 1.757, 15.247], [4.121, 2.088, 15.405], [3.262, 0.36, 16.101], [8.644, 0.986, 12.188], [8.326, 4.997, 14.091], [4.157, 7.048, 20.19], [3.086, 6.673, 15.31], [6.723, 4.994, 15.114], [9.897, 5.477, 18.033], [8.0, 6.861, 13.796], [7.39, 2.557, 11.857], [6.135, 1.701, 15.048], [9.432, 9.148, 18.156], [1.847, 3.847, 19.838], [1.2, 1.015, 14.021], [1.687, 4.783, 15.532], [4.775, 5.816, 17.74], [3.227, 7.123, 18.407], [5.825, 5.931, 19.721], [7.954, 9.345, 14.582], [2.037, 5.268, 17.704]]}, "structure_after_r2SCAN": {"cell_angstrom": [10.5, 10.5, 29.0], "elements": "O Si Si O O Si Si O O Si O O Si O O O O O Si O O O O O O O O O Si O O Si O O O Si Si O O O Si O O O Si O O Si O O Si Si Si O Si O O O O Si O O Si Si Si O Si Si O O O O O O Hf O Hf Hf O O O O Hf Hf O Hf O O O O O O Hf Hf O O Hf Hf O O Hf O O Hf Hf O O O O Hf Hf O O Hf O O Hf O O O O O Hf O O Hf O Hf O Hf O O O O Hf O O O Hf O O O O Hf O Ta In O O Ta O O O O O In O O O In In O In In O O", "tags": "0111010000010110100011110101010100000000111101111010001110010101110110011122112221212211122212112211221222211112112111221212121112222212112211211111111111111111111111", "positions_angstrom": [[0.079, 10.281, 7.551], [8.233, 7.946, 14.437], [7.054, 5.672, 10.75], [0.966, 3.552, 9.688], [1.404, 2.57, 7.347], [6.676, 3.185, 9.016], [5.028, 10.358, 6.915], [2.867, 2.865, 5.237], [10.083, 4.404, 7.57], [9.795, 4.608, 5.959], [2.537, 8.238, 8.319], [7.749, 2.428, 9.931], [1.362, 2.436, 5.725], [9.015, 8.722, 11.493], [4.442, 0.423, 10.794], [9.0, 10.304, 5.392], [7.755, 6.979, 10.112], [5.268, 10.115, 8.494], [1.043, 3.939, 8.147], [8.203, 4.44, 5.608], [8.611, 9.157, 8.952], [5.666, 6.213, 11.428], [0.788, 2.084, 11.858], [0.664, 8.811, 10.011], [4.459, 1.349, 6.611], [0.507, 10.129, 12.164], [0.972, 0.906, 5.335], [4.423, 8.242, 10.201], [0.024, 10.211, 5.913], [1.39, 4.707, 11.937], [4.045, 9.175, 6.382], [4.559, 2.049, 10.877], [6.815, 3.069, 7.391], [0.403, 8.743, 5.392], [2.076, 5.134, 7.752], [9.358, 0.05, 8.603], [3.682, 5.298, 7.974], [0.218, 3.483, 5.198], [10.279, 6.094, 5.509], [7.656, 1.917, 5.272], [4.329, 6.703, 10.689], [0.73, 7.381, 12.258], [7.807, 4.861, 11.926], [3.101, 2.743, 11.041], [0.621, 7.326, 6.132], [3.97, 5.598, 9.54], [5.408, 2.461, 12.223], [5.162, 9.681, 10.042], [6.641, 9.418, 10.661], [2.228, 7.192, 5.921], [0.115, 8.695, 11.534], [4.264, 2.882, 6.083], [7.805, 0.562, 6.137], [8.265, 0.832, 7.682], [10.177, 0.903, 11.555], [5.216, 2.607, 9.515], [6.72, 4.763, 9.447], [6.435, 10.212, 6.133], [4.238, 3.925, 7.34], [1.612, 6.253, 11.489], [4.31, 6.599, 7.22], [1.274, 6.384, 9.911], [3.308, 7.849, 6.93], [1.601, 3.298, 11.135], [1.16, 7.708, 8.962], [9.893, 0.766, 9.964], [7.058, 3.302, 5.82], [7.96, 8.56, 10.294], [3.151, 6.612, 11.794], [5.545, 3.432, 5.203], [0.199, 7.421, 7.717], [9.248, 3.416, 15.625], [2.247, 7.621, 18.755], [2.348, 0.221, 18.614], [4.971, 3.983, 21.688], [1.089, 3.986, 23.162], [5.737, 6.04, 15.282], [10.217, 9.641, 15.526], [6.386, 5.738, 21.205], [3.857, 5.733, 21.4], [3.531, 0.482, 23.211], [3.126, 9.978, 13.197], [7.635, 2.232, 22.788], [1.474, 5.683, 19.029], [9.108, 5.733, 21.4], [7.636, 9.231, 22.789], [6.645, 7.784, 14.693], [4.202, 9.199, 16.799], [8.254, 5.408, 18.097], [8.78, 7.481, 23.212], [6.34, 3.986, 23.16], [6.384, 2.236, 21.203], [1.541, 2.257, 19.057], [2.386, 9.23, 22.79], [5.449, 3.995, 19.359], [2.931, 2.384, 17.476], [2.385, 5.732, 22.791], [4.972, 7.483, 21.69], [7.588, 7.877, 18.55], [9.113, 7.768, 15.854], [2.385, 2.232, 22.788], [1.09, 0.486, 23.162], [8.201, 2.667, 18.305], [10.223, 3.983, 21.688], [10.222, 7.484, 21.689], [1.089, 7.487, 23.164], [1.135, 2.236, 21.205], [2.85, 3.077, 14.043], [10.516, 0.546, 19.617], [9.206, 7.28, 17.868], [3.47, 9.013, 14.839], [3.858, 9.232, 21.4], [10.402, 7.457, 19.544], [9.562, 3.978, 17.627], [8.781, 0.481, 23.211], [10.706, 2.202, 17.608], [4.203, 3.958, 17.734], [5.454, 2.229, 17.308], [3.53, 7.48, 23.213], [3.857, 2.234, 21.399], [10.722, 0.963, 14.565], [9.107, 9.233, 21.4], [4.058, 0.657, 17.525], [3.531, 3.982, 23.214], [8.787, 0.652, 16.113], [10.221, 0.484, 21.687], [4.889, 0.726, 19.39], [6.444, 2.023, 19.123], [7.544, 0.37, 19.084], [4.971, 0.483, 21.688], [6.339, 0.487, 23.161], [1.136, 5.737, 21.206], [9.108, 2.234, 21.398], [6.339, 7.486, 23.164], [1.118, 9.234, 19.152], [1.136, 9.236, 21.204], [10.954, 5.306, 14.62], [4.683, 4.239, 15.48], [7.636, 5.732, 22.79], [6.386, 9.236, 21.206], [9.307, 3.369, 13.184], [10.607, 3.984, 19.48], [8.781, 3.982, 23.213], [9.127, 0.798, 18.144], [1.609, 9.072, 15.385], [8.906, 1.867, 14.553], [4.95, 2.4, 14.453], [3.975, 0.72, 15.334], [8.846, 1.125, 12.454], [9.185, 5.034, 14.05], [4.957, 7.273, 19.619], [3.858, 6.92, 14.804], [7.513, 5.158, 14.975], [10.71, 5.689, 17.488], [8.825, 6.812, 13.431], [7.521, 2.742, 11.942], [7.059, 2.043, 14.262], [10.203, 9.384, 17.614], [2.681, 4.046, 19.269], [2.133, 1.163, 13.774], [2.49, 4.996, 15.07], [5.52, 6.008, 17.218], [4.074, 7.459, 17.838], [6.609, 6.118, 19.15], [8.869, 9.382, 14.051], [2.858, 5.472, 17.168]]}, "run_times": ["melt and quench of 2 cells with the learned potential PET-MAD, 64 runs (166 atoms): 2,047 to 6,101 s each on 4 vCPUs (AMD EPYC, Intel Xeon).", "r²SCAN relaxation, 128 runs (166 atoms): 127 to 1,337 s each on 16 vCPUs (AMD EPYC, Intel Xeon).", "HSE06 single point, 4 runs (166 atoms): 655 to 1,292 s each on 16 vCPUs (AMD EPYC, Intel Xeon)."]}